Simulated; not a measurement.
{"formula": "LaOCl", "space_group": "P4/nmm", "property": "relaxed structure and ground state", "method": {"name": "revPBE", "program": "dft", "in_general": "The crystal is relaxed with density functional theory in a plane-wave PAW code, using revPBE, a GGA functional, with spin. DFT starts from a learned potential's guess (PET-MAD or PET-OMat) where that lies near the starting structure, and from the starting structure too where the guess goes far. A few collinear magnetic orders are tried wherever a moment survives, and the relaxation keeps the starting symmetry unless such an order lowers it. All this is at 0 K, for perfectly ordered crystals, without zero-point energy, spin–orbit coupling, a Hubbard U or long-range dispersion forces."}, "structure": {"origin_choice": 2, "cell": {"a": 4.159, "c": 7.134}, "sites": [["La", "2c", 0.25, 0.25, 0.1704], ["O", "2a", 0.75, 0.25, 0], ["Cl", "2c", 0.25, 0.25, 0.6337]], "relaxed_in": "revPBE", "starting_structure": "a measured one from the Crystallography Open Database", "before_relaxation": {"space_group": "P4/nmm", "origin_choice": 2, "cell": {"a": 4.12, "c": 6.883}, "sites": [["La", "2c", 0.25, 0.25, 0.1756], ["O", "2a", 0.75, 0.25, 0], ["Cl", "2c", 0.25, 0.25, 0.6299]]}}, "values": {"volume_Å3_per_atom": 20.56, "density_g_per_cm3": 5.12, "formation_energy_eV_per_atom": -3.027, "band_gap_eV": 4.15, "least_direct_gap_eV": 4.15, "magnetic_order": "none"}, "measured": ["Measured at 293 K: a = 4.120 Å and c = 6.883 Å (Maslen et al., Acta Crystallographica B, 1996; COD 2101549). The relaxed volume is 5.6% larger. In the measured cell, the relaxed fractional coordinates put every atom within 0.04 Å of its measured place."], "notes_on_the_results": {"notes": ["Relaxed LaOCl: space group P4/nmm, 6 atoms in the primitive cell, 20.56 Å³ per atom, 5.12 g/cm³", "Neighbours: La has 4 O at 2.41 Å and 5 Cl (4 at 3.26 and 1 at 3.31 Å) [1 more Cl at 3.83 Å]. O has 4 La at 2.41 Å. Cl has 5 La (4 at 3.26 and 1 at 3.31 Å). The shortest La–La distance is 3.82 Å.", "Formation energy: −3.027 eV per atom, from double hcp La (space group P6_3/mmc), O₂ molecules and Cl₂ molecules.", "Magnetism: no moments survive from a start with parallel spins.", "Band gap (revPBE): 4.15 eV, direct, at Γ."]}, "run_times": {"this_calculation": ["revPBE single point, 2 runs (6 atoms): 3 s (72 k-points, spin-polarised) and 4 s (294 k-points) on 4 vCPUs (AMD EPYC).", "revPBE relaxation (6 atoms, 72 k-points, 7 steps): 4 s on 4 vCPUs (AMD EPYC).", "revPBE single point with band energies, 2 runs (6 atoms, 72 k-points): 5 s (bands at 66 k-points) and 7 s (bands at 3 k-points) on 4 vCPUs.", "Together these used 92 vCPU-seconds."]}}